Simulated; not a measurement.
{"formula": "K4Pu2Br9", "space_group": "P-3c1", "property": "orbital make-up of the electronic states", "method": {"name": "r²SCAN+U (U = 1 eV on Pu), with Löwdin's projections of the states", "program": "dft", "known_error": "We haven't tested it with a U on an f shell, and without a U another choice of orbitals often changes a share by 10 to 60% of itself, and typically moves a centre by 0.1 eV, or by 0.3 for an early metal's d and 0.7 for a metal's p."}, "notes": ["The DFT code projects the states on free atoms' orbitals, made orthogonal by Löwdin's method, and our own script averages over energy, so counts and shares are approximate.", "A shell's centre is the mean energy of the middle 80% of its filled states, over all its element's atoms, and its marks are the means around their 10% and 90% points. Its count includes its share of the bonds, so a formally empty shell has one too.", "Energies are from the valence-band top, and states are counted down to −12 eV, or −17 for K 3p, Pu 6d and Br 4p. A shell may have gaps between its marks, so its centre is a mean and needn't be a level. Weight in a distant band can pull a mark far out, and the centre too.", "The U lowers the filled states of the shell that it acts on and raises the empty ones, so these figures depend on its size.", "In reality the 5f states of Pu are much changed by spin–orbit coupling and by correlation, which are left out, so their figures are only a rough guide.", "The shares of the highest filled and the lowest empty state are means over any states that are degenerate with them. Those within 0.3 eV can differ, since a flatter band nearby can outweigh that state.", "The rest of the states lies in shells that aren't named, such as most elements' outer s, or in no orbital, as between the atoms. Most metals' empty p shells aren't projected on, so their neighbours' counts and shares take in part of that weight.", "The d shell of Pu is wide enough to take in part of the neighbours' states, so its weight in the filled states can be too high.", "These states are calculated without spin–orbit coupling, which would split Br 4p.", "The remaining notes are on the crystal's structure and ground state.", "In our tests, r²SCAN+U put plutonium's dihalides, Pu₂Cl₅ and Pu₂Br₅ 40 to 110 meV per atom below mixtures of the metal and the trihalide. That is doubtful, since a study of the phase diagram of Pu and PuCl₃ found no lower chloride (Los Alamos report LADC-5728).", "r²SCAN+U can choose the wrong magnetic order, or give one to a crystal that really has none."], "caution": "The crystal's structure or ground state is in some doubt; see the notes after the results.", "structure": {"cell": {"a": 8.071, "c": 20.9}, "sites": [["K", "4d", "1/3", "2/3", 0.0195], ["K", "4d", "1/3", "2/3", 0.3143], ["Pu", "4c", 0, 0, 0.1508], ["Br", "6f", 0.2745, 0, 0.25], ["Br", "12g", 0.0356, 0.3368, 0.9134]], "relaxed_in": "r²SCAN+U (U = 1 eV on Pu)", "starting_structure": "a calculated one from the Alexandria database"}, "values": {"filled_shells": {"K 3p": {"electrons_per_atom": 6.0, "centre_eV": -14.91, "lower_mark_eV": -15.0, "upper_mark_eV": -14.8}, "Pu 6d": {"electrons_per_atom": 1.6, "centre_eV": null, "lower_mark_eV": null, "upper_mark_eV": -3.8}, "Pu 5f": {"electrons_per_atom": 5.6, "centre_eV": -1.24, "lower_mark_eV": -2.3, "upper_mark_eV": -0.5}, "Br 4p": {"electrons_per_atom": 5.5, "centre_eV": -4.07, "lower_mark_eV": -4.9, "upper_mark_eV": -3.5}}, "shares_within_0.3_eV_of_the_valence_band_top_percent": {"Pu 5f": 93, "Pu 6d": 4, "Br 4p": 1, "the rest": 2}, "shares_within_0.3_eV_of_the_conduction_band_bottom_percent": {"Pu 5f": 93, "Br 4p": 5, "the rest": 1}, "shares_of_the_highest_filled_state_percent": {"Pu 5f": 93, "Pu 6d": 4, "Br 4p": 1, "the rest": 2}, "shares_of_the_lowest_empty_state_percent": {"Pu 5f": 94, "Br 4p": 5, "the rest": 1}, "other_spins_edge_below_the_valence_band_top_eV": 3.4, "other_spins_edge_above_the_conduction_band_bottom_eV": 1.6, "top_and_bottom_have_opposite_spins": false}, "ground_state": {"method": "r²SCAN+U", "program": "dft", "energy_above_hull_meV_per_atom": 4, "magnetic_order": "ferromagnetic", "kind_of_order_is_decided_in_this_method": false}, "notes_on_the_results": {"notes": ["Part of Pu 6d lies far down, among the s bands, which pull its lower mark down to −16.4 eV, and can pull its centre too, which comes out at −6.53 eV, so neither is given as a value.", "The highest energy at which K 3p holds most of the states is −14.78 eV, and the next band begins 9.25 eV above that.", "The remaining notes are on the crystal's structure and ground state.", "The ground state's moments on plutonium are the spins alone, without the orbital moments that spin–orbit coupling brings. The real moments on plutonium, and their order, may be quite different, or they may vanish.", "The magnetic order is undecided, since the lowest states are too close to rank with confidence.", "An order of the f orbitals strains the crystal by up to 0.5% and shifts atoms by up to 0.04 Å, which is averaged out in the structure that is given.", "The electrons with a U may settle in several states, and this is the lowest that a search found in this cell.", "The ground state's band edges weren't searched for again with spin–orbit coupling, so its gap with that may be too wide."]}, "run_times": {"this_property": ["r²SCAN+U single point with density of states (30 atoms, 75 k-points, 192-point k-mesh for the density of states, spin-polarised): 5.2 min on 16 vCPUs (AMD EPYC)."]}}